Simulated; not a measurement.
{"formula": "LaAgO2", "space_group": "P6_3/mmc", "property": "spin–orbit splittings at the band edges", "method": {"name": "r²SCAN with spin–orbit coupling", "program": "dft", "known_error": "In our tests on 11 semiconductors with no atom heavier than tellurium, r²SCAN's split-off energies were typically 5% under the measured ones (in Carrier and Wei, arXiv:cond-mat/0403409), while its gaps are usually too narrow, and its spin splittings have had only one test against measurement (Sakano et al., arXiv:1205.3005)."}, "notes": ["The bands, and so the gap, were made self-consistent with spin–orbit coupling, with no atom moved.", "The crystal has an inversion, which with time reversal keeps every level twofold, so no band's spins are split.", "The remaining notes are on the crystal's structure and ground state.", "r²SCAN puts Cu's and Ag's filled d levels too high, so such a compound's gap is typically 0.8 to 1.5 eV too narrow, and can close."], "structure": {"cell": {"a": 3.82, "c": 12.306}, "sites": [["Ag", "2c", "1/3", "2/3", 0.25], ["La", "2a", 0, 0, 0], ["O", "4f", "1/3", "2/3", 0.0843]], "relaxed_in": "r²SCAN", "starting_structure": "a calculated one from the Materials Project"}, "values": {"r²SCAN_gap_without_the_coupling_eV": 3.31, "r²SCAN_gap_with_the_coupling_eV": 3.23, "valence_top_at": "M", "conduction_bottom_at": "Γ", "valence_spin_splitting_meV": 0, "valence_spin_splitting_coefficient_α_eV_Å": 0, "conduction_spin_splitting_meV": 0, "conduction_spin_splitting_coefficient_α_eV_Å": 0}, "ground_state": {"method": "r²SCAN", "program": "dft", "energy_above_hull_meV_per_atom": 23, "magnetic_order": "none"}, "notes_on_the_results": {"notes": ["Without the coupling, the valence edge at K has three levels within 22 meV. With it, the second pair of levels there lies 64 meV lower than the first, and the third 168 meV lower. The closest fit to one threefold level has a split-off energy of 135 meV. That doesn't count as a value, since the fit misses one of the levels by 24 meV.", "Without the coupling, the conduction edge isn't a threefold level that lies clear of the other bands, so it gets no split-off energy."]}, "run_times": {"this_property": ["r²SCAN+SOC single point with band energies (8 atoms, 72 k-points, with a search for the band edges over many further k-points): 6 s on 16 vCPUs (AMD EPYC)."]}}